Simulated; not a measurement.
{"formula": "Rb3LiMn2Br9", "space_group": "P-3m1", "property": "band gap", "method": {"name": "HSE06, without phonons or spin–orbit coupling", "program": "dft", "known_error": "In our tests HSE06 and r²SCAN disagreed on which magnets are half-metals, as on Co₂MnSi and Co₂FeSi, and we have no test of one spin's gap against measurement."}, "notes": ["HSE06 exaggerates a metal's splitting of the spins, and can make a half-metal of one that really has no such gap, or no moments.", "The calculation keeps the crystal's symmetry, so it could miss a gap that needs orbitals or charges to order, or atoms to pair.", "The remaining notes are on the crystal's structure and ground state.", "r²SCAN+U+rVV10 can choose the wrong magnetic order, or give one to a crystal that really has none."], "caution": "The crystal's structure or ground state is in some doubt; see the notes after the results.", "structure": {"cell": {"a": 7.426, "c": 9.143}, "sites": [["Rb", "1a", 0, 0, 0], ["Rb", "2d", "1/3", "2/3", 0.3417], ["Li", "1b", 0, 0, 0.5], ["Mn", "2d", "1/3", "2/3", 0.8257], ["Br", "3e", 0.5, 0, 0], ["Br", "6i", 0.1674, 0.8326, 0.6724]], "relaxed_in": "r²SCAN+U+rVV10 (U = 1.7 eV on Mn)", "starting_structure": "a calculated one from the Alexandria database"}, "values": {"band_gap_eV": 0.0, "gap_of_one_spin_eV": 4.35, "sizes_of_the_largest_moments_within_atomic_spheres_μB": {"Mn": 4.31}}, "ground_state": {"method": "r²SCAN+U+rVV10", "program": "dft", "energy_above_hull_meV_per_atom": 22, "band_gap_eV": 0.0, "magnetic_order": "ferromagnetic"}, "notes_on_the_results": {"notes": ["It is a half-metal in HSE06: the minority spin has a gap of 4.35 eV, with the Fermi level about 0.7 eV above the gap's lower edge.", "In r²SCAN+U+rVV10 it is a half-metal too.", "The remaining notes are on the crystal's structure and ground state.", "The Mn ions lie on a symmetry axis and, by a rough count from the net moment, may have their d level partly filled, and no run started from a Jahn–Teller distortion that alternates from ion to ion. So r²SCAN+U+rVV10 could have missed a gap that needs such a distortion, or an order of the orbitals or charges.", "The ground state's Fermi level lies about 0.3 eV below a gap of about 2.9 eV, with 1 hole between them for every 15 atoms.", "The crystal comes out as a metal with its U, which suits insulators: a U favours moments, and an order of charges or orbitals that would open a gap can be missed."]}, "run_times": {"this_property": ["HSE06 single point with band energies (15 atoms, 36 k-points, bands at 3 k-points, spin-polarised): 1.9 min on 16 vCPUs (Intel Xeon).", "HSE06 single point with band energies (15 atoms, 36 k-points, bands at 3 k-points, spin-polarised): 55 s on 32 vCPUs (Intel Xeon).", "PBEsol+U single point, 2 runs (15 atoms, 9 k-points, spin-polarised): 9 to 10 s each on 4 vCPUs (Intel Xeon).", "PBEsol+U search for the lowest filling of the orbitals (15 atoms, 9 k-points, spin-polarised, light settings): 9 s on 4 vCPUs (Intel Xeon).", "Together these used 62 vCPU-minutes."]}}